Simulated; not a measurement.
{"material": "amorphous SiO₂/largely crystalline HfO₂ with an oxide layer of 50% B and 50% Ca", "family": "dipole layers between amorphous silica and largely crystalline hafnia", "design": {"dopant": "Ca", "codopant": "B", "share": 50}, "added_cations_1e14_per_cm2": {"B": 3.63, "Ca": 3.63}, "method": "Learned potentials made this structure. NEP89 quenched the two films, and PET-MAD relaxed them, and then, with every mass set to 25 u, melted the middle of the stack at 5000 K, held it at 3200 K for 4.5 ps, cooled it to 1400 K in 9 ps and then to 100 K, and relaxed it. r²SCAN at 500 eV (PAW, Γ point, dipole correction) then relaxed it for up to 12 steps, towards 0.12 eV/Å. Atoms tagged 0 stayed where the potentials put them, and those tagged 2 moved as one body. The undoped stacks' and crystalline oxides' values were calculated beforehand in the DFT code, with the same PAW files. A threshold shift is the vacuum step of a blank, which is the same stack with a layer of HfO₂, less this stack's.", "check_against_measurements": "This method missed its check: for six elements, differences between mean shifts were 0.32 V off, where 0.25 was allowed and predicting no change gives 0.44. That supports a large change's direction, and not its size. The other quantities are unchecked. No measured shift was compared for B. No measured shift was compared for Ca.", "limits": "There is no silicon channel, gate metal or fixed charge, and the layer was put at the interface by hand. The potentials have no explicit long-range electrostatics. PET-MAD's energies favour large dipoles more than r²SCAN's do, so it probably exaggerates differences between layers. The slab's free faces can set its gap. The melt's height is fixed by an assumed volume for each oxide, which the added thickness mostly repeats.", "note": "This is one small glass. Its step scatters from glass to glass by 0.6 to 1.2 V, depending on the layer, so only the mean of many is a prediction. A state's shares are as the DFT code divides it among the atoms, and another division would give other shares.", "zero_of_the_shifts": "The blank only adds HfO₂ to HfO₂, which should shift nothing, yet its vacuum step lies 0.26 ± 0.05 V from that of the stack with no layer, for an unknown cause. So the zero of these shifts is unsure by about that much, and those from the blank were mostly more negative than the measured ones.", "threshold_shift_of_all_cells_V": {"mean": -0.657, "standard_error": 0.076, "cells": 128, "mean_from_the_stack_with_no_layer": -0.392}, "r2SCAN": {"vacuum_step_hafnia_less_silica_eV": -1.878, "slab_gap_eV": 3.858, "highest_filled_state_shares": {"O": 0.94, "Si": 0.04, "Hf": 0.0, "B": 0.0, "Ca": 0.01}, "lowest_empty_state_shares": {"O": 0.44, "Si": 0.0, "Hf": 0.56, "B": 0.0, "Ca": 0.0}, "threshold_shift_V": 0.26, "largest_force_left_eV_per_angstrom": 0.117, "dopants": {"B": {"effective_coordination_number": 2.67, "oxygen_bond_angstrom": 1.345, "share_of_its_oxygens_on_Si": 0.09, "share_of_its_oxygens_on_Hf": 0.73}, "Ca": {"effective_coordination_number": 4.43, "oxygen_bond_angstrom": 2.33, "share_of_its_oxygens_on_Si": 0.73, "share_of_its_oxygens_on_Hf": 0.27}}, "Si_O_Si_bridges": 44, "oxygens_on_one_Si": 9, "O_O_bonds": 0}, "structure_from_the_learned_potentials": {"cell_angstrom": [10.5, 10.5, 29.0], "elements": "O O O O Si O Si O O O O O Si O O Si Si Si O Si Si O O O Si O Si O O Si O O O Si O O O O O Si Si O O Si O O O O O Si Si O O O O O O Si Si O Si O O O Si Si O O Si O O Si O O Hf Hf O O O O O O O O O Hf Hf O Hf O Hf Hf Hf Hf O O Hf O Hf O O O O O O O O Hf Hf O Hf Hf Hf O O O Hf O O O O O O Hf O Hf O O O O O O Hf Hf O O O Hf O O O O Hf Hf O B Ca Ca O O Ca O O B Ca O B O O O O B", "tags": "101100001101111010111001000011101101111100010001011101000000111001010010112112121122211212111222212212111212222211222221211211111212212111122212111111111111111111", "positions_angstrom": [[3.416, 8.051, 10.419], [8.443, 6.073, 7.988], [6.256, 5.147, 12.658], [4.809, 10.032, 11.811], [9.724, 2.888, 8.469], [2.887, 0.908, 8.174], [4.263, 3.494, 7.141], [10.034, 6.24, 5.978], [0.81, 8.982, 10.315], [7.579, 8.041, 11.935], [4.219, 4.968, 6.474], [9.562, 6.693, 10.417], [3.49, 1.817, 9.436], [4.766, 5.916, 10.867], [1.369, 6.812, 12.14], [7.697, 0.242, 5.999], [6.726, 1.552, 16.088], [8.454, 5.959, 6.354], [7.041, 1.088, 11.52], [1.832, 5.291, 11.773], [4.757, 5.953, 12.588], [3.634, 6.554, 8.336], [2.22, 6.694, 6.172], [9.56, 1.025, 12.155], [1.938, 1.7, 7.087], [7.77, 4.581, 5.764], [6.352, 8.117, 6.258], [4.83, 7.526, 6.114], [7.673, 4.999, 10.287], [5.807, 0.296, 10.762], [8.227, 3.304, 12.178], [3.028, 2.708, 6.385], [8.919, 8.908, 9.193], [8.955, 5.552, 9.419], [8.655, 2.882, 7.282], [9.025, 2.103, 9.78], [4.499, 7.601, 12.755], [3.228, 5.125, 12.679], [2.529, 1.902, 10.679], [8.503, 1.877, 11.325], [7.491, 9.409, 8.642], [9.236, 10.458, 5.555], [0.541, 7.594, 8.073], [8.926, 7.264, 11.846], [6.641, 9.567, 5.526], [3.904, 3.24, 8.734], [10.012, 4.357, 9.104], [6.561, 9.701, 9.894], [6.643, 8.289, 7.841], [3.576, 6.476, 9.929], [7.625, 4.804, 11.891], [2.302, 9.23, 12.412], [7.672, 0.173, 7.633], [10.035, 8.37, 12.49], [0.144, 10.117, 7.84], [0.609, 8.67, 5.671], [5.844, 3.1, 6.97], [0.024, 8.908, 8.921], [0.727, 7.261, 6.472], [7.322, 1.73, 5.447], [1.045, 8.357, 11.804], [0.875, 4.182, 12.418], [2.285, 5.483, 10.232], [1.306, 0.767, 5.915], [0.179, 10.134, 6.21], [3.815, 8.74, 11.846], [0.671, 2.4, 7.888], [8.744, 5.787, 12.659], [3.73, 6.478, 6.739], [7.495, 7.1, 5.712], [4.972, 1.25, 9.821], [7.357, 3.101, 6.353], [8.708, 5.274, 15.748], [6.942, 8.8, 18.904], [7.451, 7.151, 23.125], [8.86, 2.218, 18.278], [4.719, 5.805, 14.376], [8.599, 1.902, 23.553], [2.914, 7.564, 18.682], [8.925, 3.653, 21.74], [7.819, 4.121, 18.477], [5.143, 9.29, 15.948], [3.348, 5.398, 23.551], [0.951, 3.649, 21.547], [0.912, 8.901, 23.506], [6.168, 3.527, 19.474], [3.062, 0.819, 19.227], [8.6, 8.9, 23.553], [1.159, 7.014, 19.506], [6.2, 3.654, 21.541], [3.783, 9.027, 17.342], [3.8, 2.747, 16.688], [0.963, 3.707, 19.37], [7.451, 3.652, 23.127], [3.354, 8.905, 23.55], [6.158, 8.903, 23.495], [4.79, 8.904, 22.02], [1.199, 6.23, 15.346], [10.042, 8.902, 22.031], [3.354, 1.902, 23.549], [2.333, 5.272, 19.526], [3.67, 3.652, 21.732], [2.753, 3.223, 15.054], [4.486, 9.797, 19.232], [10.269, 2.149, 19.841], [3.675, 7.152, 21.74], [0.018, 10.325, 15.977], [4.79, 1.904, 22.02], [7.454, 0.15, 23.126], [0.91, 1.903, 23.508], [10.042, 1.903, 22.032], [2.204, 3.65, 23.13], [6.429, 0.162, 19.345], [10.301, 8.546, 19.754], [8.923, 7.155, 21.735], [6.154, 5.402, 23.497], [2.204, 7.152, 23.131], [6.201, 7.15, 21.539], [0.953, 7.154, 21.546], [7.485, 1.914, 19.749], [3.674, 0.154, 21.733], [5.211, 5.306, 19.975], [6.35, 0.978, 17.568], [2.209, 0.151, 23.132], [1.688, 10.06, 18.53], [4.018, 5.796, 18.469], [7.621, 6.86, 17.744], [10.296, 3.718, 17.707], [4.867, 1.82, 19.904], [0.906, 5.406, 23.498], [3.583, 0.734, 17.261], [8.596, 5.404, 23.55], [4.788, 5.401, 22.022], [2.889, 5.166, 14.842], [6.158, 1.904, 23.494], [0.329, 7.259, 17.39], [10.249, 5.502, 19.691], [9.061, 5.464, 17.617], [5.302, 7.38, 17.81], [8.927, 0.152, 21.741], [0.952, 0.151, 21.551], [6.202, 0.151, 21.54], [10.416, 9.47, 17.985], [10.038, 5.405, 22.026], [7.136, 8.503, 14.85], [6.634, 7.689, 18.198], [6.782, 6.368, 15.165], [1.241, 1.846, 12.343], [8.992, 0.206, 18.281], [3.274, 5.072, 16.764], [9.8, 4.111, 14.196], [4.946, 3.838, 17.965], [6.824, 0.285, 15.034], [1.293, 7.226, 16.273], [8.118, 9.825, 13.141], [0.23, 1.918, 14.596], [6.336, 9.472, 15.306], [2.246, 8.198, 16.25], [2.457, 2.626, 18.563], [8.192, 2.221, 16.278], [5.487, 2.492, 15.659], [0.091, 0.902, 15.319]]}, "structure_after_r2SCAN": {"cell_angstrom": [10.5, 10.5, 29.0], "elements": "O O O O Si O Si O O O O O Si O O Si Si Si O Si Si O O O Si O Si O O Si O O O Si O O O O O Si Si O O Si O O O O O Si Si O O O O O O Si Si O Si O O O Si Si O O Si O O Si O O Hf Hf O O O O O O O O O Hf Hf O Hf O Hf Hf Hf Hf O O Hf O Hf O O O O O O O O Hf Hf O Hf Hf Hf O O O Hf O O O O O O Hf O Hf O O O O O O Hf Hf O O O Hf O O O O Hf Hf O B Ca Ca O O Ca O O B Ca O B O O O O B", "tags": "101100001101111010111001000011101101111100010001011101000000111001010010112112121122211212111222212212111212222211222221211211111212212111122212111111111111111111", "positions_angstrom": [[3.431, 8.046, 10.419], [8.443, 6.073, 7.988], [6.298, 5.134, 12.632], [4.814, 10.048, 11.791], [9.724, 2.888, 8.469], [2.887, 0.908, 8.174], [4.263, 3.494, 7.141], [10.034, 6.24, 5.978], [0.83, 8.982, 10.307], [7.632, 7.982, 11.868], [4.219, 4.968, 6.474], [9.625, 6.674, 10.386], [3.535, 1.804, 9.412], [4.834, 5.947, 10.843], [1.435, 6.782, 12.102], [7.697, 0.242, 5.999], [7.006, 1.554, 15.845], [8.454, 5.959, 6.354], [7.085, 1.067, 11.492], [1.9, 5.262, 11.754], [4.824, 5.969, 12.563], [3.634, 6.554, 8.336], [2.22, 6.694, 6.172], [9.615, 1.074, 12.15], [1.938, 1.7, 7.087], [7.77, 4.581, 5.764], [6.352, 8.117, 6.258], [4.83, 7.526, 6.114], [7.682, 5.007, 10.257], [5.826, 0.294, 10.75], [8.231, 3.294, 12.139], [3.028, 2.708, 6.385], [8.921, 8.912, 9.202], [8.97, 5.555, 9.403], [8.655, 2.882, 7.282], [9.034, 2.089, 9.76], [4.552, 7.612, 12.74], [3.316, 5.109, 12.628], [2.613, 1.886, 10.675], [8.53, 1.872, 11.299], [7.491, 9.409, 8.642], [9.236, 10.458, 5.555], [0.541, 7.594, 8.073], [8.982, 7.215, 11.815], [6.641, 9.567, 5.526], [3.904, 3.24, 8.734], [10.012, 4.357, 9.104], [6.566, 9.678, 9.901], [6.643, 8.289, 7.841], [3.618, 6.473, 9.923], [7.652, 4.802, 11.852], [2.33, 9.212, 12.409], [7.672, 0.173, 7.633], [10.091, 8.313, 12.467], [0.144, 10.117, 7.84], [0.609, 8.67, 5.671], [5.844, 3.1, 6.97], [0.024, 8.908, 8.921], [0.727, 7.261, 6.472], [7.322, 1.73, 5.447], [1.097, 8.321, 11.776], [0.964, 4.153, 12.434], [2.35, 5.448, 10.218], [1.306, 0.767, 5.915], [0.179, 10.134, 6.21], [3.844, 8.741, 11.841], [0.671, 2.4, 7.888], [8.803, 5.74, 12.611], [3.73, 6.478, 6.739], [7.495, 7.1, 5.712], [5.025, 1.248, 9.778], [7.357, 3.101, 6.353], [8.914, 5.271, 15.566], [7.252, 8.84, 18.648], [7.858, 7.233, 22.867], [9.234, 2.322, 18.047], [4.792, 5.814, 14.354], [9.006, 1.984, 23.295], [3.247, 7.614, 18.406], [9.332, 3.735, 21.482], [8.222, 4.204, 18.284], [5.354, 9.347, 15.658], [3.755, 5.48, 23.292], [1.358, 3.731, 21.289], [1.319, 8.983, 23.248], [6.521, 3.614, 19.2], [3.386, 0.84, 19.067], [9.007, 8.982, 23.295], [1.513, 7.084, 19.265], [6.606, 3.736, 21.282], [4.05, 9.105, 17.09], [4.124, 2.758, 16.497], [1.357, 3.791, 19.108], [7.858, 3.733, 22.868], [3.761, 8.987, 23.291], [6.565, 8.985, 23.236], [5.197, 8.986, 21.762], [1.404, 6.292, 15.228], [10.449, 8.984, 21.773], [3.76, 1.984, 23.291], [2.705, 5.364, 19.356], [4.077, 3.733, 21.474], [3.014, 3.131, 14.91], [4.809, 9.836, 19.015], [10.65, 2.24, 19.585], [4.082, 7.234, 21.482], [0.181, 10.18, 15.735], [5.197, 1.985, 21.762], [7.861, 0.232, 22.868], [1.316, 1.985, 23.25], [10.449, 1.984, 21.774], [2.611, 3.732, 22.872], [6.776, 0.219, 19.076], [10.65, 8.628, 19.576], [9.33, 7.237, 21.477], [6.56, 5.484, 23.239], [2.611, 7.233, 22.873], [6.608, 7.232, 21.28], [1.36, 7.236, 21.288], [7.815, 1.991, 19.442], [4.08, 0.236, 21.475], [5.554, 5.376, 19.71], [6.602, 0.942, 17.292], [2.615, 0.233, 22.874], [1.968, 10.148, 18.3], [4.346, 5.836, 18.214], [7.946, 6.898, 17.528], [10.68, 3.799, 17.443], [5.234, 1.892, 19.638], [1.313, 5.488, 23.24], [3.878, 0.763, 17.079], [9.003, 5.486, 23.292], [5.194, 5.483, 21.764], [2.988, 5.093, 14.751], [6.565, 1.986, 23.235], [0.597, 7.369, 17.214], [10.628, 5.57, 19.452], [9.419, 5.552, 17.371], [5.634, 7.407, 17.507], [9.333, 0.233, 21.482], [1.359, 0.232, 21.293], [6.608, 0.233, 21.282], [10.688, 9.531, 17.81], [10.445, 5.487, 21.768], [7.403, 8.469, 14.764], [6.948, 7.729, 17.946], [6.914, 6.36, 15.138], [1.355, 1.814, 12.312], [9.278, 0.294, 18.076], [3.395, 4.965, 16.677], [9.753, 3.877, 14.082], [5.381, 3.964, 17.63], [7.121, 0.271, 14.817], [1.546, 7.331, 16.081], [8.256, 9.79, 12.985], [0.475, 1.866, 14.529], [6.597, 9.468, 15.121], [2.496, 8.298, 16.019], [2.866, 2.671, 18.417], [8.464, 2.255, 16.054], [5.774, 2.486, 15.397], [0.288, 0.796, 15.154]]}, "run_times": ["melt and quench of 2 cells with the learned potential PET-MAD, 64 runs (162 atoms): 2,116 to 6,489 s each on 4 vCPUs (AMD EPYC, Intel Xeon).", "r²SCAN relaxation, 128 runs (162 atoms): 113 to 1,052 s each on 16 vCPUs (AMD EPYC, Intel Xeon).", "HSE06 single point, 4 runs (162 atoms): 430 to 796 s each on 16 vCPUs (AMD EPYC, Intel Xeon)."]}